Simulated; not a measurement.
{"formula": "MnF5", "space_group": "Pbcm", "property": "magnetic ordering temperature, exchange couplings and magnons", "method": {"name": "r²SCAN+U+rVV10 (U = 1.7 eV on Mn) fit to collinear orders' energies, with a classical Monte Carlo", "program": "The DFT code and UppASD 6.0.2", "known_error": "On oxides and fluorides with a U it was mostly too low, and came within a quarter of the measured ordering temperature for 7 of 9 in our first test but only 1 of 11 in a second, where it gave 0.1 to 2 times the measured one, and it was far too high for a ferromagnetic iodide."}, "notes": ["The couplings are from the energies of collinear orders, with the relaxed crystal held. 14 runs were made, in cells of up to 48 atoms. The k-meshes have 32 to 72 points.", "The Curie–Weiss temperature is much rougher than an ordering temperature, and can have the wrong sign where couplings compete.", "A coupling's neighbours are the number of such pairs that an atom of its first site has, on average.", "With the same couplings, quantum spins S would have mean-field and Curie–Weiss temperatures (S + 1)/S times as large as these classical ones.", "With a U the couplings and magnons may still be too strong. Classical spins order too low, which can hide that in the temperature.", "The remaining notes are on the crystal's structure and ground state.", "In our tests on five chlorides and bromides, the gap in r²SCAN with a U was up to 1.5 eV too narrow. We have tested no fluoride, whose gap may be several eV too narrow.", "r²SCAN+U+rVV10 can choose the wrong magnetic order, or give one to a crystal that really has none."], "values": {"curie_temperature_K": 19, "mean_field_temperature_K": 26, "curie_weiss_temperature_K": 26, "model_keeps_the_order": true, "magnon_bandwidth_meV": 15, "spin_wave_stiffness_meV_Å2": 19, "exchange_stiffness_pJ_per_m": 0.21, "mean_spins_with_what_they_induce_μB": {"Mn": 2.0}, "chief_couplings": [{"pair": "Mn–Mn", "distance_Å": 3.62, "neighbours": 2, "J_meV": -0.42}, {"pair": "Mn–Mn", "distance_Å": 4.69, "neighbours": 2, "J_meV": 0.69}, {"pair": "Mn–Mn", "distance_Å": 4.91, "neighbours": 2, "J_meV": 0.87}, {"pair": "Mn–Mn", "distance_Å": 5.14, "neighbours": 2, "J_meV": 0.73}, {"pair": "Mn–Mn", "distance_Å": 5.34, "neighbours": 2, "J_meV": 1.37}, {"pair": "Mn–Mn", "distance_Å": 5.46, "neighbours": 2, "J_meV": -0.09}, {"pair": "Mn–Mn", "distance_Å": 5.71, "neighbours": 2, "J_meV": 0.18}]}, "structure": {"cell": {"a": 7.435, "b": 7.384, "c": 5.464}, "sites": [["Mn", "4d", 0.2407, 0.0893, 0.25], ["F", "4c", 0.1488, 0.25, 0], ["F", "4d", 0.0202, 0.0236, 0.25], ["F", "4d", 0.4191, 0.2348, 0.25], ["F", "8e", 0.3137, 0.5529, 0.5268]], "relaxed_in": "r²SCAN+U+rVV10 (U = 1.7 eV on Mn)", "starting_structure": "a guess, made by putting other elements into another crystal's structure, and relaxing or resizing it with learned potentials"}, "ground_state": {"method": "r²SCAN+U+rVV10", "program": "dft", "energy_above_hull_meV_per_atom": 58, "magnetic_order": "ferromagnetic"}, "notes_on_the_results": {"notes": ["They are fitted to E = −Σ J e·e over pairs of unit vectors, so a positive J favours parallel spins. There are 7 couplings, out to 5.7 Å, which take in those of longer bonds. The fit misses the energies by 0.03 meV per spin, where those energies span 7.3 meV per spin.", "All of one atom's couplings add up to: Mn +6.65 meV.", "In the model this order is stable against every small turn, so no spiral, canting or other order lies lower.", "The magnons are from linear spin-wave theory without anisotropy. Their stiffness is the geometric mean of three principal values that run from 7.0 to 48 meV Å²."]}, "run_times": {"this_property": ["r²SCAN+U+rVV10 single point, 14 runs (spin-polarised): from 15 s (24 atoms, 72 k-points) to 35 s (48 atoms, 32 k-points) on 16 vCPUs (Intel Xeon), summing to 5.3 min.", "UppASD, classical Heisenberg Monte Carlo temperature scan with the model's ground state and spin waves (4 spins and 28 couplings per cell, supercells of some thousands of spins): 17 s on 16 vCPUs (AMD EPYC).", "Together these used 89 vCPU-minutes."]}}